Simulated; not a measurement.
{"formula": "Zn(NO3)2·2H2O", "space_group": "P2_1/c", "property": "phonon spectrum", "method": {"name": "harmonic phonons by finite displacements in r²SCAN+rVV10", "program": "The DFT code for the forces and phonopy 4.13 for the interpolation, with our own scripts for the force constants and sums", "known_error": "In our tests of r²SCAN on insulators without moments, the highest optical frequency at Γ, without any longitudinal shift, was typically 1.3% from the measured one (91 crystals) and the entropy at 298 K 1.2% (62), with nine in ten within about 6 and 4%, but one soft polar mode was 30% too low."}, "notes": ["The force constants are from frozen waves at 8 distinct wavevectors, on a superlattice that is at least 11 Å across.", "The LO–TO splitting is from Born charges and ε∞ found by perturbation theory with r²SCAN.", "The optical frequencies at Γ are without the shift of the longitudinal modes.", "The sums over the modes are given whether or not the crystal survives to each temperature, and leave out anharmonicity and thermal expansion.", "An instability between the calculated wavevectors could be missed, as could a weak one to a uniform strain.", "The Debye temperature is that of a Debye spectrum with the same mean frequency, and can lie far from the usual one, which rests on the sound waves.", "The dispersion's lines are in the reciprocal axes of the conventional cell, and run from Γ up to the wave that doubles the primitive cell. A point with * is interpolated, which is least sure for the lowest branches, and can make a real mode imaginary. At ζ = 0 the longitudinal modes have their shift for that direction.", "Wavevectors q are in the reciprocal axes of the conventional cell.", "The remaining notes are on the crystal's structure and ground state.", "The gap in r²SCAN+rVV10 is typically 20 to 30% too narrow, by our tests."], "caution": "Some of these results are doubtful; see the notes after them.", "values": {"has_imaginary_modes": false, "highest_frequency_cm-1": 3639, "optical_frequencies_at_gamma_cm-1": [85, 91, 96, 96, 97, 107, 124, 124, 126, 130, 132, 140, 143, 153, 154, 163, 165, 172, 173, 174, 178, 190, 206, 209, 210, 212, 217, 226, 242, 246, 257, 258, 265, 282, 287, 372, 392, 411, 413, 427, 429, 439, 441, 717, 723, 724, 736, 739, 744, 746, 748, 751, 751, 753, 756, 769, 771, 787, 790, 800, 804, 805, 816, 1068, 1069, 1071, 1072, 1283, 1290, 1324, 1339, 1472, 1474, 1483, 1502, 1608, 1628, 1638, 1661, 3497, 3498, 3504, 3506, 3619, 3620, 3625, 3626], "highest_longitudinal_frequency_at_gamma_cm-1": 3639, "frequencies_at_zone_boundary_cm-1": {"q = (0, 0, 1/2)": [53, 53, 58, 58, 82, 82, 97, 97, 110, 110, 130, 130, 136, 136, 147, 147, 156, 156, 160, 160, 171, 171, 179, 179, 189, 189, 214, 214, 221, 221, 228, 228, 251, 251, 277, 277, 284, 284, 382, 382, 416, 416, 429, 429, 447, 447, 728, 728, 730, 730, 741, 741, 747, 747, 754, 754, 756, 756, 774, 774, 792, 792, 802, 802, 811, 811, 1068, 1068, 1072, 1072, 1307, 1307, 1343, 1343, 1477, 1477, 1491, 1491, 1626, 1626, 1647, 1647, 3498, 3498, 3507, 3507, 3621, 3621, 3629, 3629], "q = (0, 1/2, 0)": [59, 59, 76, 76, 92, 92, 106, 106, 120, 120, 127, 127, 128, 128, 148, 148, 153, 153, 161, 161, 167, 167, 186, 186, 192, 192, 206, 206, 213, 213, 237, 237, 253, 253, 269, 269, 274, 274, 378, 378, 410, 410, 437, 437, 441, 441, 721, 721, 738, 738, 744, 744, 749, 749, 750, 750, 759, 759, 779, 779, 786, 786, 801, 801, 816, 816, 1070, 1070, 1070, 1070, 1287, 1287, 1336, 1336, 1481, 1481, 1490, 1490, 1617, 1617, 1648, 1648, 3501, 3501, 3502, 3502, 3620, 3620, 3626, 3626], "q = (1/2, 0, 0)": [60, 63, 78, 84, 85, 88, 101, 106, 108, 108, 114, 120, 133, 135, 143, 145, 145, 154, 159, 165, 171, 171, 185, 189, 195, 197, 205, 209, 225, 230, 235, 242, 254, 255, 274, 279, 282, 287, 374, 379, 381, 408, 413, 436, 447, 450, 719, 726, 727, 734, 734, 740, 741, 745, 747, 748, 760, 765, 766, 769, 791, 796, 801, 803, 808, 813, 1069, 1070, 1070, 1072, 1301, 1302, 1328, 1337, 1504, 1507, 1517, 1525, 1624, 1625, 1630, 1655, 3501, 3503, 3512, 3542, 3621, 3621, 3626, 3626], "q = (0, 1/2, 1/2)": [60, 60, 67, 67, 94, 94, 113, 113, 115, 115, 120, 120, 140, 140, 145, 145, 150, 150, 167, 167, 170, 170, 185, 185, 191, 191, 207, 207, 212, 212, 242, 242, 252, 252, 258, 258, 279, 279, 377, 377, 412, 412, 435, 435, 442, 442, 727, 727, 735, 735, 747, 747, 748, 748, 752, 752, 753, 753, 775, 775, 786, 786, 802, 802, 812, 812, 1070, 1070, 1070, 1070, 1300, 1300, 1332, 1332, 1480, 1480, 1488, 1488, 1633, 1633, 1634, 1634, 3501, 3501, 3502, 3502, 3620, 3620, 3626, 3626], "q = (1/2, 0, 1/2)": [67, 67, 87, 87, 89, 89, 96, 96, 103, 103, 120, 120, 131, 131, 132, 132, 149, 149, 167, 167, 181, 181, 188, 188, 191, 191, 212, 212, 230, 230, 238, 238, 253, 253, 277, 277, 281, 281, 380, 380, 392, 392, 430, 430, 439, 439, 719, 719, 729, 729, 738, 738, 744, 744, 747, 747, 766, 766, 768, 768, 794, 794, 803, 803, 808, 808, 1069, 1069, 1072, 1072, 1306, 1306, 1332, 1332, 1500, 1500, 1526, 1526, 1624, 1624, 1644, 1644, 3502, 3502, 3525, 3525, 3620, 3620, 3627, 3627], "q = (1/2, 1/2, 1/2)": [75, 75, 86, 86, 104, 104, 106, 106, 113, 113, 120, 120, 130, 130, 143, 143, 154, 154, 156, 156, 175, 175, 189, 189, 193, 193, 211, 211, 226, 226, 236, 236, 245, 245, 272, 272, 285, 285, 366, 366, 409, 409, 422, 422, 440, 440, 721, 721, 731, 731, 743, 743, 744, 744, 750, 750, 765, 765, 770, 770, 795, 795, 802, 802, 805, 805, 1069, 1069, 1070, 1070, 1309, 1309, 1319, 1319, 1506, 1506, 1513, 1513, 1629, 1629, 1630, 1630, 3509, 3509, 3512, 3512, 3622, 3622, 3624, 3624], "q = (1/2, 1/2, 0)": [83, 83, 91, 91, 99, 99, 106, 106, 117, 117, 122, 122, 126, 126, 143, 143, 152, 152, 160, 160, 168, 168, 179, 179, 201, 201, 211, 211, 221, 221, 236, 236, 250, 250, 277, 277, 280, 280, 365, 365, 400, 400, 434, 434, 440, 440, 721, 721, 730, 730, 742, 742, 745, 745, 749, 749, 768, 768, 771, 771, 795, 795, 801, 801, 808, 808, 1069, 1069, 1070, 1070, 1294, 1294, 1330, 1330, 1504, 1504, 1515, 1515, 1617, 1617, 1641, 1641, 3506, 3506, 3516, 3516, 3622, 3622, 3624, 3624]}, "dispersion_cm-1": {"(ζ, 0, 0)": {"ζ = 0": [0, 0, 0, 85, 91, 96, 96, 100, 107, 124, 126, 126, 130, 132, 140, 143, 154, 161, 165, 170, 172, 173, 174, 178, 192, 206, 209, 210, 212, 217, 233, 242, 246, 257, 259, 265, 287, 296, 372, 392, 411, 427, 428, 429, 439, 457, 723, 724, 727, 736, 739, 744, 746, 748, 751, 753, 756, 756, 770, 771, 787, 790, 800, 804, 805, 816, 1068, 1071, 1071, 1072, 1290, 1316, 1324, 1339, 1472, 1483, 1502, 1534, 1623, 1628, 1638, 1661, 3497, 3498, 3504, 3539, 3619, 3625, 3626, 3631], "ζ = 1/4*": [34, 43, 65, 84, 91, 91, 95, 105, 108, 118, 120, 121, 137, 138, 141, 142, 153, 154, 163, 166, 169, 171, 181, 182, 182, 205, 215, 216, 220, 220, 232, 239, 249, 251, 270, 270, 285, 292, 377, 385, 392, 417, 423, 436, 438, 455, 720, 726, 727, 735, 739, 741, 742, 745, 749, 750, 757, 758, 770, 772, 790, 793, 800, 804, 805, 815, 1068, 1071, 1071, 1072, 1293, 1311, 1324, 1343, 1487, 1494, 1507, 1531, 1623, 1627, 1633, 1659, 3500, 3500, 3509, 3541, 3620, 3623, 3626, 3629], "ζ = 1/2": [60, 63, 78, 84, 85, 88, 101, 106, 108, 108, 114, 120, 133, 135, 143, 145, 145, 154, 159, 165, 171, 171, 185, 189, 195, 197, 205, 209, 225, 230, 235, 242, 254, 255, 274, 279, 282, 287, 374, 379, 381, 408, 413, 436, 447, 450, 719, 726, 727, 734, 734, 740, 741, 745, 747, 748, 760, 765, 766, 769, 791, 796, 801, 803, 808, 813, 1069, 1070, 1070, 1072, 1301, 1302, 1328, 1337, 1504, 1507, 1517, 1525, 1624, 1625, 1630, 1655, 3501, 3503, 3512, 3542, 3621, 3621, 3626, 3626]}, "(0, ζ, 0)": {"ζ = 0": [0, 0, 0, 85, 92, 96, 96, 97, 107, 124, 125, 126, 130, 135, 140, 143, 153, 160, 163, 170, 172, 173, 178, 181, 190, 206, 209, 210, 212, 217, 226, 242, 257, 257, 258, 265, 282, 287, 372, 392, 413, 427, 427, 429, 439, 441, 717, 723, 736, 736, 744, 746, 748, 751, 751, 753, 756, 765, 769, 787, 790, 792, 800, 804, 815, 816, 1068, 1069, 1071, 1072, 1283, 1290, 1339, 1345, 1472, 1474, 1490, 1502, 1608, 1628, 1638, 1663, 3497, 3498, 3504, 3506, 3619, 3620, 3625, 3629], "ζ = 1/4*": [32, 42, 55, 79, 89, 97, 103, 110, 113, 119, 122, 123, 130, 137, 141, 145, 153, 158, 162, 166, 166, 174, 179, 187, 189, 200, 207, 209, 212, 220, 224, 247, 251, 253, 263, 267, 280, 282, 374, 386, 410, 416, 434, 436, 440, 440, 715, 730, 732, 740, 744, 745, 749, 750, 751, 752, 756, 763, 774, 780, 787, 791, 800, 803, 816, 816, 1068, 1069, 1071, 1072, 1285, 1289, 1337, 1341, 1474, 1479, 1488, 1499, 1610, 1625, 1641, 1658, 3499, 3499, 3503, 3504, 3619, 3620, 3625, 3628], "ζ = 1/2": [59, 59, 76, 76, 92, 92, 106, 106, 120, 120, 127, 127, 128, 128, 148, 148, 153, 153, 161, 161, 167, 167, 186, 186, 192, 192, 206, 206, 213, 213, 237, 237, 253, 253, 269, 269, 274, 274, 378, 378, 410, 410, 437, 437, 441, 441, 721, 721, 738, 738, 744, 744, 749, 749, 750, 750, 759, 759, 779, 779, 786, 786, 801, 801, 816, 816, 1070, 1070, 1070, 1070, 1287, 1287, 1336, 1336, 1481, 1481, 1490, 1490, 1617, 1617, 1648, 1648, 3501, 3501, 3502, 3502, 3620, 3620, 3626, 3626]}, "(0, 0, ζ)": {"ζ = 0": [0, 0, 0, 85, 91, 96, 96, 100, 107, 124, 126, 130, 132, 138, 140, 143, 153, 154, 163, 165, 172, 174, 176, 178, 192, 206, 209, 210, 212, 217, 228, 242, 246, 257, 265, 278, 287, 287, 372, 392, 411, 421, 427, 429, 439, 456, 723, 724, 736, 736, 739, 744, 746, 748, 751, 753, 755, 756, 771, 782, 787, 790, 804, 804, 805, 816, 1068, 1070, 1071, 1072, 1290, 1324, 1339, 1344, 1472, 1483, 1484, 1502, 1614, 1628, 1638, 1661, 3497, 3498, 3504, 3508, 3619, 3625, 3626, 3630], "ζ = 1/4*": [29, 30, 42, 80, 84, 94, 95, 101, 103, 116, 127, 134, 134, 136, 144, 149, 155, 156, 160, 161, 172, 174, 177, 179, 190, 193, 212, 212, 218, 219, 226, 237, 247, 255, 269, 280, 284, 286, 375, 389, 413, 419, 428, 429, 441, 453, 724, 726, 733, 735, 740, 743, 746, 748, 753, 753, 755, 756, 772, 779, 790, 791, 801, 804, 807, 814, 1068, 1069, 1072, 1072, 1295, 1319, 1341, 1344, 1473, 1482, 1485, 1498, 1618, 1634, 1635, 1657, 3498, 3498, 3505, 3508, 3619, 3623, 3627, 3630], "ζ = 1/2": [53, 53, 58, 58, 82, 82, 97, 97, 110, 110, 130, 130, 136, 136, 147, 147, 156, 156, 160, 160, 171, 171, 179, 179, 189, 189, 214, 214, 221, 221, 228, 228, 251, 251, 277, 277, 284, 284, 382, 382, 416, 416, 429, 429, 447, 447, 728, 728, 730, 730, 741, 741, 747, 747, 754, 754, 756, 756, 774, 774, 792, 792, 802, 802, 811, 811, 1068, 1068, 1072, 1072, 1307, 1307, 1343, 1343, 1477, 1477, 1491, 1491, 1626, 1626, 1647, 1647, 3498, 3498, 3507, 3507, 3621, 3621, 3629, 3629]}}, "density_of_states": {"bin_width_cm-1": 200, "percent_of_modes": [29, 16, 6, 18, 4, 4, 4, 4, 4, 0, 0, 0, 0, 0, 0, 0, 0, 4, 4]}, "mean_frequency_cm-1": 839, "mean_frequency_by_element_cm-1": {"Zn": 157, "N": 938, "H": 1687, "O": 476}, "debye_temperature_of_the_mean_frequency_K": 1610, "widest_gap_cm-1": 1834, "branch_groups": [{"branches": 38, "range_cm-1": [0, 298], "kinetic_energy_percent": {"O": 75, "Zn": 14}}, {"branches": 8, "range_cm-1": [364, 476], "kinetic_energy_percent": {"H": 47, "O": 46}}, {"branches": 20, "range_cm-1": [715, 816], "kinetic_energy_percent": {"O": 45, "H": 37, "N": 18}}, {"branches": 4, "range_cm-1": [1068, 1074], "kinetic_energy_percent": {"O": 97}}, {"branches": 4, "range_cm-1": [1283, 1376], "kinetic_energy_percent": {"N": 71, "O": 27}}, {"branches": 4, "range_cm-1": [1472, 1540], "kinetic_energy_percent": {"N": 62, "O": 30}}, {"branches": 4, "range_cm-1": [1608, 1663], "kinetic_energy_percent": {"H": 84}}, {"branches": 4, "range_cm-1": [3497, 3543], "kinetic_energy_percent": {"H": 95}}, {"branches": 4, "range_cm-1": [3619, 3639], "kinetic_energy_percent": {"H": 94}}], "zero_point_energy_meV_per_atom": 156.1, "vibrational_free_energy_meV_per_atom": {"50 K": 156, "100 K": 154, "200 K": 146, "298 K": 133, "600 K": 64, "1000 K": -71}, "vibrational_entropy_J_per_K_mol_atoms": {"50 K": 1.3, "100 K": 4.6, "200 K": 10.8, "298 K": 15.8, "600 K": 27.2, "1000 K": 37.4}, "isochoric_heat_capacity_J_per_K_mol_atoms": {"50 K": 2.9, "100 K": 6.9, "200 K": 11.1, "298 K": 13.8, "600 K": 18.6, "1000 K": 21.2}, "isochoric_specific_heat_at_298_K_J_per_g_K": 0.92, "mean_on_site_force_constant_N_per_m": {"Zn": 146, "N": 941, "H": 274, "O": 441}, "rms_displacement_along_one_axis_at_298_K_Å": {"Zn": 0.111, "N": 0.11, "H": 0.198, "O": 0.131}, "rms_displacement_along_one_axis_at_0_K_Å": {"Zn": 0.048, "N": 0.056, "H": 0.15, "O": 0.069}, "rms_displacement_by_axis_at_298_K_Å": {"Zn": {"a": 0.11, "b": 0.112, "c": 0.112}, "N": {"a": 0.111, "b": 0.113, "c": 0.105}, "H": {"a": 0.192, "b": 0.191, "c": 0.211}, "O": {"a": 0.118, "b": 0.146, "c": 0.128}}}, "structure": {"cell": {"a": 5.576, "b": 5.899, "c": 8.421, "beta": 89.32}, "sites": [["Zn", "2a", 0, 0, 0], ["N", "4e", 0.2541, 0.148, 0.6979], ["H", "4e", 0.2056, 0.6665, 0.892], ["H", "4e", 0.4118, 0.7197, 0.4837], ["O", "4e", 0.0486, 0.1111, 0.7577], ["O", "4e", 0.2406, 0.7552, 0.4908], ["O", "4e", 0.266, 0.2364, 0.07], ["O", "4e", 0.4365, 0.0764, 0.7584]], "relaxed_in": "r²SCAN+rVV10", "starting_structure": "a measured one from the Crystallography Open Database"}, "ground_state": {"method": "r²SCAN+rVV10", "program": "dft", "energy_above_hull_meV_per_atom": 0, "magnetic_order": "none"}, "notes_on_the_results": {"notes": ["The zone's boundary is listed only where a wave doubles the cell. The softest mode there has 58% of its kinetic energy on O, 27% on Zn and 13% on N.", "The displacements are rough, since they rest on long waves that slide layers, chains or molecules past one another.", "The remaining notes are on the crystal's structure and ground state.", "Its volume ends 6% smaller than in the measured structure from which it began. The calculation leaves out thermal and zero-point expansion."]}, "run_times": {"this_property": ["r²SCAN+rVV10 single point (30 atoms, 32 k-points): 13 s on 4 vCPUs (AMD EPYC).", "r²SCAN+rVV10 single point, 214 runs: from 5 s (30 atoms, 32 k-points) to 21 s (60 atoms, 16 k-points) on 16 vCPUs (AMD EPYC), summing to 42 min.", "r²SCAN DFPT permittivity and Born charges with their ground state (30 atoms, 36 k-points, further k-points of its own for the field's response): 10 s on 16 vCPUs (Intel Xeon).", "phonopy, phonon spectrum and thermal properties from given force constants (30 atoms): 12 s on 4 vCPUs (AMD EPYC).", "phonopy, phonon density of states from given force constants (30 atoms): 6 s on 4 vCPUs (AMD EPYC).", "phonopy, phonon dispersion from given force constants (30 atoms): 2 s on 4 vCPUs (AMD EPYC).", "Together these used 11 vCPU-hours."]}}